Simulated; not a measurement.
{"formula": "Rb2TaTe3", "space_group": "P-1", "property": "orbital make-up of the electronic states", "method": {"name": "r²SCAN+rVV10, with Löwdin's projections of the states", "program": "our DFT code", "known_error": "In our tests on 61 crystals, our DFT code and VASP agreed within 0.05 eV on a centre and 1 point on a share nine times in ten, but another choice of orbitals often changes a share by 10 to 60% of itself, and typically moves a centre by 0.1 eV, or by 0.3 for an early metal's d and 0.7 for a metal's p."}, "notes": ["Our DFT code projects the states on free atoms' orbitals, made orthogonal by Löwdin's method, and our own script averages over energy, so counts and shares are approximate.", "A shell's centre is the mean energy of the middle 80% of its filled states, over all its element's atoms, and its marks are the means around their 10% and 90% points. Its count includes its share of the bonds, so a formally empty shell has one too.", "Energies are from the valence-band top, and states are counted down to −17 eV. A shell may have gaps between its marks, so its centre is a mean and needn't be a level. Weight in a distant band can pull a mark far out, and the centre too.", "The shares of the highest filled and the lowest empty state are means over any states that are degenerate with them. Those within 0.3 eV can differ, since a flatter band nearby can outweigh that state.", "The rest of the states lies in shells that aren't named, such as most elements' outer s, or in no orbital, as between the atoms. Most metals' empty p shells aren't projected on, so their neighbours' counts and shares take in part of that weight.", "These states are calculated without spin–orbit coupling, which would split Rb 4p, Ta 5d and Te 5p.", "The remaining notes are on the crystal's structure and ground state.", "The gap in r²SCAN+rVV10 is typically 20 to 30% too narrow, by our tests."], "values": {"filled_shells": {"Rb 4p": {"electrons_per_atom": 6.0, "centre_eV": -11.49, "lower_mark_eV": -11.7, "upper_mark_eV": -11.2}, "Ta 5d": {"electrons_per_atom": 3.9, "centre_eV": -2.17, "lower_mark_eV": null, "upper_mark_eV": -0.1}, "Te 5s": {"electrons_per_atom": 1.8, "centre_eV": -10.63, "lower_mark_eV": -11.7, "upper_mark_eV": -9.3}, "Te 5p": {"electrons_per_atom": 4.7, "centre_eV": -2.14, "lower_mark_eV": -3.6, "upper_mark_eV": -1.0}}, "shares_within_0.3_eV_of_the_valence_band_top_percent": {"Ta 5d": 75, "Te 5p": 16, "Te 5s": 2, "the rest": 6}, "shares_within_0.3_eV_of_the_conduction_band_bottom_percent": {"Ta 5d": 61, "Te 5p": 26, "Te 5s": 1, "the rest": 12}, "shares_of_the_highest_filled_state_percent": {"Ta 5d": 72, "Te 5p": 20, "Te 5s": 3, "the rest": 6}, "shares_of_the_lowest_empty_state_percent": {"Ta 5d": 69, "Te 5p": 21, "the rest": 10}}, "structure": {"cell": {"a": 7.656, "b": 8.093, "c": 9.313, "alpha": 73.95, "beta": 69.61, "gamma": 68.84}, "sites": [["Rb", "2i", 0.0898, 0.19, 0.1349], ["Rb", "2i", 0.375, 0.5383, 0.3046], ["Ta", "2i", 0.3799, 0.0485, 0.6591], ["Te", "2i", 0.1425, 0.3663, 0.7126], ["Te", "2i", 0.2644, 0.9136, 0.4873], ["Te", "2i", 0.3913, 0.8195, 0.918]], "relaxed_in": "r²SCAN+rVV10", "starting_structure": "a calculated one from the Open Quantum Materials Database"}, "ground_state": {"method": "r²SCAN+rVV10", "program": "our DFT code", "energy_above_hull_meV_per_atom": 44, "magnetic_order": "none"}, "notes_on_the_results": {"notes": ["Part of Ta 5d lies far down, among the s bands, which pull its lower mark down to −5.8 eV, so that isn't given as a value.", "The highest energy at which Rb 4p holds most of the states is −11.14 eV, with no empty range between that and the next filled states."]}, "run_times": {"this_property": ["Our DFT code, r²SCAN+rVV10 single point with density of states (12 atoms, 48 k-points, 448-point k-mesh for the density of states): 55 s on 16 vCPUs (AMD EPYC)."]}}